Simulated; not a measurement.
{"series": "Exchange of hydroxide, oxide or water for C₆H₆O₂, to give Nb(V) with 1 × catecholate, at a net charge of q", "what_changes": "the net charge q, by protons", "about": "These values are gathered from the members' own records, and the series may have further members that aren't given here. A pair of members is compared in the methods that have both. The methods disagree on it if two put it in opposite orders, each by more than any stated margin, and it's otherwise too close to tell if one is within that margin. Signs are counted likewise. A percentage is null where the mean size is within the margin. Agreement between methods doesn't show that they're right.", "quantities": [{"quantity": "log₁₀ K of exchange, with 12 outer waters", "methods_and_checks": ["Single points in def2-TZVPD and SMD water, with any CCSD(T) in a local approximation (DLPNO) and near its basis limit, on B3LYP-D4's structures and vibrations of the lowest forms that a learned potential proposed, at 25 °C. Any CCSD(T) has ωB97M-V's outer waters. All methods share their arrangements, which scatter by about 6 kJ/mol a solute, so small differences between members may be chance. We found too few measured constants of this sort to check it. As a rough guide, this is the check of our binding constants. Against 553 binding constants that were measured, or follow from measured constants, ωB97M-V's values with 12 outer waters were 2.5 powers of ten off on average (50% of their mean size), with a mean error of +1.8.", "The local approximation can err more for a metal's oxo ions than for other species. On seven such reactions it was within 0.04 eV of canonical CCSD(T) for four, and off by 1.0, 2.2 and 2.3 powers of ten for the rest, the last being for HMnO₄'s pKa with no outer waters, which it puts at −2.0 against the canonical −4.3 (about 50% off)."], "members": [{"member": "q = 0", "note": "[NbO(OH)₃(H₂O)₂] + C₆H₆O₂ ⇌ [NbO(C₆H₅O₂)(OH)₂(H₂O)] + 2 H₂O.", "ωB97M-V": 4.3, "PBE0-D3(BJ)": 6.4, "r²SCAN-D4": 5.0, "CCSD(T)": 5.2}, {"member": "q = −1", "note": "[NbO(OH)₄(H₂O)]⁻ + C₆H₆O₂ ⇌ [NbO(C₆H₄O₂)(OH)₂(H₂O)]⁻ + 2 H₂O.", "ωB97M-V": 7.6, "r²SCAN-D4": 8.2}]}, {"quantity": "log₁₀ K of exchange, with no outer waters", "methods_and_checks": ["Single points in def2-TZVPD and SMD water, with any CCSD(T) in a local approximation (DLPNO) and near its basis limit, on B3LYP-D4's structures and vibrations of the lowest forms that a learned potential proposed, at 25 °C. Each species' form was chosen by ωB97M-V, allowing for outer waters, and so needn't be its lowest without them, or in another method. We found too few measured constants of this sort to check it. As a rough guide, this is the check of our binding constants. Against 553 binding constants that were measured, or follow from measured constants, ωB97M-V's values with no outer waters were 9.3 powers of ten off on average (185% of their mean size), with a mean error of +9.3.", "The local approximation can err more for a metal's oxo ions than for other species. On seven such reactions it was within 0.04 eV of canonical CCSD(T) for four, and off by 1.0, 2.2 and 2.3 powers of ten for the rest, the last being for HMnO₄'s pKa with no outer waters, which it puts at −2.0 against the canonical −4.3 (about 50% off)."], "members": [{"member": "q = 0", "note": "[NbO(OH)₃(H₂O)₂] + C₆H₆O₂ ⇌ [NbO(C₆H₅O₂)(OH)₂(H₂O)] + 2 H₂O.", "ωB97M-V": 2.6, "PBE0-D3(BJ)": 3.3, "r²SCAN-D4": 2.7, "LC-ωPBE-D3(BJ)": 3.4, "CCSD(T)": 3.4}, {"member": "q = −1", "note": "[NbO(OH)₄(H₂O)]⁻ + C₆H₆O₂ ⇌ [NbO(C₆H₄O₂)(OH)₂(H₂O)]⁻ + 2 H₂O.", "PBE0-D3(BJ)": 10.4, "r²SCAN-D4": 10.4, "LC-ωPBE-D3(BJ)": 10.1}]}, {"quantity": "the product's shortest bond from the centre to that ligand, in Å", "methods_and_checks": ["B3LYP-D4 in C-PCM water, with no outer waters. Each species' form was chosen by ωB97M-V, allowing for outer waters, and so needn't be its lowest without them, or in another method."], "members": [{"member": "q = 0", "note": "In [NbO(C₆H₅O₂)(OH)₂(H₂O)].", "B3LYP-D4": 2.006}, {"member": "q = −1", "note": "In [NbO(C₆H₄O₂)(OH)₂(H₂O)]⁻.", "B3LYP-D4": 2.071}]}]}